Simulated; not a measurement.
{"formula": "Ca2BiGaO6", "space_group": "P2_1/c", "property": "point defect", "of": {"defect": "Ga on Bi's site"}, "method": {"name": "HSE06 supercell at one k-point, with the atoms held where r²SCAN left them after a search in PBEsol, and corrected for its size", "program": "VASP 6.6.1, with our DFT code for the band gap and the permittivities, and pydefect 0.10.1 for the correction"}, "notes": ["Charges from +4 to −2 were calculated, in a supercell of 80 atoms whose images lie 11.0 Å apart. There, at one mean-value k-point, away from Γ, VASP relaxed 29 defect structures with PBEsol, and then, with r²SCAN, the best at each charge that the defect held. A relaxation stops, often at its first step in the second functional, once it is predicted to gain under 4 meV more in the first or 8 meV in the second, and that gain is counted. One that runs out of steps may have up to 50 meV left. The size correction (after Kumagai and Oba) uses a static permittivity of 17 to 24 by axis.", "This Ga has no valence electron left to give once the defect's charge is −2, so at 0 and +2 the further holes are on the host's atoms. Only the nearest neighbours are listed, so longer bonds may be left out.", "The remaining notes are on the crystal's structure and ground state.", "The gap in r²SCAN is typically 20 to 30% too narrow, by our tests."], "caution": "Some of these results are doubtful; see the notes after them.", "values": {"host_band_gap_eV": 2.75, "stable_charges": [2, 1, 0, -2], "transition_levels": [{"charges": "+2/+1", "above_valence_band_eV": 1.22, "below_conduction_band_eV": 1.52}, {"charges": "+1/0", "above_valence_band_eV": 1.39, "below_conduction_band_eV": 1.35}, {"charges": "0/-2", "above_valence_band_eV": 1.76, "below_conduction_band_eV": 0.99}]}, "structure": {"cell": {"a": 5.487, "b": 5.65, "c": 9.539, "beta": 124.71}, "sites": [["Ca", "4e", 0.2663, 0.0554, 0.7512], ["Bi", "2a", 0, 0, 0], ["Ga", "2d", 0.5, 0, 0.5], ["O", "4e", 0.1553, 0.0369, 0.2575], ["O", "4e", 0.2585, 0.6955, 0.0529], ["O", "4e", 0.3626, 0.2083, 0.0536]], "relaxed_in": "r²SCAN", "starting_structure": "a calculated one from the Alexandria database"}, "ground_state": {"method": "r²SCAN", "program": "our DFT code", "energy_above_hull_meV_per_atom": 8, "magnetic_order": "none"}, "notes_on_the_results": {"notes": ["VASP then ran HSE06 on six of the defect's structures and on the perfect cell, with the atoms held. Those are the states that were stable in r²SCAN or might become so, and the hybrid hasn't tested any other charge. The valence-band top is the perfect cell's highest level, moved by r²SCAN's step from its k-point to the true top, and the gap of 2.7 eV is HSE06's by our DFT code. These values leave out spin–orbit coupling, which widens the ground state's gap by 0.02 eV.", "As the Fermi level rises through the gap, the defect's charge goes from +2 to +1, then 0, then −2. (+2/+1) lies 1.22 eV above the valence-band top and 1.52 eV below the conduction-band bottom. (+1/0) lies 1.39 eV above the valence-band top and 1.35 eV below the conduction-band bottom. (0/−2) lies 1.76 eV above the valence-band top and 0.99 eV below the conduction-band bottom. It takes more than one electron at once (negative U), and there the charge −1 lies 0.67 eV higher.", "Counting from the valence-band top, the study from r²SCAN's energies, in the same gap, has (+2/+1) at 0.99 eV; (+1/0) at 1.44 eV; (0/−2) at 1.61 eV.", "At a charge of −2, it has 6 O at 2.03 Å, where Bi had 6 O at 2.10 Å. At a charge of 0, it has 5 O at 1.87 to 2.05 Å, where Bi had 6 O at 2.10 Å (of which 1 O is now 2.31 Å away), and lies 0.4 Å off the site, and one O atom has moved 1.2 Å off its site, and two O have formed a bond of 1.52 Å. At a charge of +1, with one unpaired electron and 67% of the atoms' spin on one O, it has 5 O at 1.82 to 2.24 Å, where Bi had 6 O at 2.10 Å (of which 1 O is now 2.46 Å away), and lies 0.5 Å off the site, and one O atom has moved 1.5 Å off its site, and two O have formed a bond of 1.45 Å. At a charge of +2, it has 4 O at 1.79 to 2.00 Å, where Bi had 6 O at 2.10 Å (of which 2 O are now 2.49 to 2.56 Å away), and lies 0.8 Å off the site, and one O atom has moved 1.8 Å off its site, and two O have formed a bond of 1.48 Å.", "At a charge of +3, HSE06 leaves a force of 1.4 eV/Å, net of any in the perfect cell, on an atom of a localised state that misses being stable by 0.25 eV, so that state might gain up to some tenths of an eV by relaxing.", "The charge +1 is stable by only 0.08 eV, which is within this method's error, so it may not be stable at all. In such a compound of Bi, HSE06's gap may be too wide as well as too narrow, and the levels' depths err with it."], "on_the_method": {"known_error": "This sort of defect wasn't checked systematically, but donors' levels deeper than 0.1 eV were 0.3 eV from measured ones on average, and anion vacancies' 0.5 eV."}}, "run_times": {"this_property": ["Our DFT code, r²SCAN single point (20 atoms, 36 k-points): 17 s on 4 vCPUs (Intel Xeon).", "Our DFT code, HSE06 single point with band energies (20 atoms, 40 k-points, bands at 3 k-points): 2.1 min on 16 vCPUs (Intel Xeon).", "Our DFT code, r²SCAN single point with band energies (20 atoms, 72 k-points, bands at 4 k-points): 31 s on 4 vCPUs (Intel Xeon).", "Our DFT code, r²SCAN DFPT Γ-point phonons, permittivity and Born charges with their ground state (20 atoms, 75 k-points, further k-points of its own for the field's response): 2.8 min on 16 vCPUs (Intel Xeon).", "pydefect, finite-size charge corrections, 34 runs: 2 to 4 s each on 4 vCPUs, summing to 81 s.", "Its runs, timed or not, include those on the perfect crystal, and the semilocal search for the defect's structures."]}}